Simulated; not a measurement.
{"formula": "C8H6ClF3N2O4", "space_group": "P-1", "property": "Bader charges", "method": {"name": "r²SCAN+rVV10, with Bader's analysis of the density", "program": "our DFT code", "known_error": "In our tests on over 100 crystals, our DFT code's and VASP's mean charges of an element differed by 0.01 e in the median, and by about 0.3 e at most, in perchlorates, where our DFT code's match a calculation with all the electrons."}, "notes": ["Sites are numbered by element in the order of the structure's list, and are given only where an element's atoms differ by 0.05 e or more.", "A Bader charge is not an oxidation state: in a salt it's usually smaller, and in an alloy it also counts how the atoms share the space.", "Our own script averages the atoms' charges, and gives any maximum of the density on a bond between two like atoms of a non-metal or metalloid to those atoms.", "The remaining notes are on the crystal's structure and ground state.", "In a crystal of molecules, the gap in r²SCAN+rVV10 was typically 35 to 45% narrower than by G₀W₀ in our tests."], "structure": {"cell": {"a": 7.201, "b": 8.843, "c": 9.148, "alpha": 62.73, "beta": 81.31, "gamma": 77.79}, "sites": [["C", "2i", 0.2194, 0.3004, 0.4492], ["C", "2i", 0.2373, 0.2097, 0.3424], ["C", "2i", 0.2325, 0.1742, 0.9706], ["C", "2i", 0.2427, 0.1617, 0.1264], ["C", "2i", 0.2505, 0.0199, 0.9617], ["C", "2i", 0.2676, 0.002, 0.2665], ["C", "2i", 0.2791, 0.8599, 0.1013], ["C", "2i", 0.2882, 0.847, 0.2566], ["H", "2i", 0.2058, 0.4169, 0.106], ["H", "2i", 0.2109, 0.2975, 0.8631], ["H", "2i", 0.2426, 0.0207, 0.8443], ["H", "2i", 0.2817, 0.952, 0.5201], ["H", "2i", 0.2937, 0.7436, 0.0862], ["H", "2i", 0.3075, 0.7243, 0.3645], ["O", "2i", 0.1656, 0.623, 0.9363], ["O", "2i", 0.1874, 0.6522, 0.6637], ["O", "2i", 0.3445, 0.823, 0.7255], ["O", "2i", 0.4565, 0.5226, 0.8253], ["N", "2i", 0.226, 0.2864, 0.1805], ["N", "2i", 0.262, 0.0391, 0.3989], ["Cl", "2i", 0.2897, 0.6527, 0.7877], ["F", "2i", 0.0919, 0.2388, 0.5759], ["F", "2i", 0.1649, 0.469, 0.3628], ["F", "2i", 0.3849, 0.2747, 0.5147]], "relaxed_in": "r²SCAN+rVV10", "starting_structure": "a measured one from the Crystallography Open Database"}, "values": {"mean_charges_e": {"C": 0.51, "H": 0.25, "O": -1.05, "N": -1.33, "Cl": 3.31, "F": -0.67}, "charges_of_unlike_sites_e": {"C1": 1.97, "C2": 1.22, "C3": 0.04, "C4": 0.41, "C5": 0.0, "C6": 0.38, "C7": -0.01, "C8": 0.04, "H1": 0.56, "H2": 0.09, "H3": 0.09, "H4": 0.55, "H5": 0.1, "H6": 0.11}, "mean_basin_volumes_Å3": {"C": 9.1, "H": 4.9, "O": 16.4, "N": 13.5, "Cl": 5.4, "F": 15.1}}, "ground_state": {"method": "r²SCAN+rVV10", "program": "our DFT code", "energy_above_hull_meV_per_atom": 521, "magnetic_order": "none"}, "notes_on_the_results": {"notes": ["The basins leave out 3% of the cell, where the density is under 0.001 electrons per bohr³.", "The remaining notes are on the crystal's structure and ground state.", "Its volume ends 9% smaller than in the measured structure from which it began. The calculation leaves out thermal and zero-point expansion."]}, "run_times": {"this_property": ["Our DFT code, r²SCAN+rVV10 single point with Bader charges (48 atoms, 80 k-points): 35 s on 16 vCPUs (Intel Xeon)."]}}